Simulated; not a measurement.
{"material": "amorphous Bi₅₂Al₃₂Zr₁₆ oxide", "family": "optical oxide films and glasses", "design": {"base": "Bi", "second": "Zr", "second_percent": 16, "third": "Al", "third_percent": 32, "fourth": null, "fourth_percent": 0}, "nominal_atomic_percent": {"Al": 12.4, "Bi": 20.16, "O": 61.24, "Zr": 6.2}, "method": "The learned potential PET-MAD-S 1.6 cooled 6 melts of about 98 atoms (starting temperature 3600 to 4200 K) at 80 to 92 K/ps, with its pressure corrected to DFT's, to 45% of their starting temperature, and then to 300 K in a few ps. r²SCAN+rVV10 then relaxed each glass's atoms and volume at 0 K. Springs kept the hot anions from pairing. So fast a quench leaves more disorder than a real glass has, and the composition may really crystallise or unmix. VASP then calculated the cells in r²SCAN+rVV10 at one k-point, without spin. A cell counts as relaxed if no force is over 0.15 eV/Å. A learned potential proposes how the ions follow a strain or a field, and directions in which it slides are pinned. That can leave one cell's modulus a fifth too high. The moduli are Voigt's averages, an upper bound. Neighbours are counted within 1.32 times the cation's usual distance to its three nearest anions, and their means are over the cations. The mean bond length averages each kind of bond's median. The formation energy is from the elements' crystals and molecules, whose runs had their own cutoff and k-meshes, with no correction. The electrons' responses are plain r²SCAN's. ε∞ and the Born charges are from our DFT code, by perturbation theory on a 3×3×3 mesh, and the ions' part of κ from its r²SCAN+rVV10 forces at one k-point. For the charges and the ions' part, our DFT code first relaxed each cell's atoms and volume again, in r²SCAN+rVV10. ε∞, the other values and any relaxed structure shown are of the cells as VASP had relaxed them. The spectrum is VASP's, of independent electrons on a 2×2×2 mesh, with the empty bands raised by HSE06's shift. Tauc's line is fitted where α is 30,000 to 200,000 per cm, and no gap is given where it ends well below the cells' lowest transitions. The index is at 633 nm, from our DFT code's ε∞, with that spectrum's dispersion.", "check_against_measurements": {"summary": "Against measurements on dense films and bulk glasses of oxides and oxynitrides, this method's mean error, and its root-mean-square error in a change, were: density 1% low and 5% (45 cases); Young's modulus 18% low and 21% (29 cases); index 1% high and 3% (34 cases); dielectric constant κ 3% low and 37% (76 cases); Tauc gap 13% low and 23% (31 cases, and 1 with no value). Over amorphous materials of all sorts, they were 1% high and 2% for 50 bond lengths, and 1% high and 13% for 53 coordination numbers. No formation energy or thermal conductivity was compared. Those cases had ε∞, the Born charges and the forces from VASP, so the index and κ with our DFT code's haven't been compared with measurements.", "properties": {"density": {"bar": "met", "least_change_taken_as_resolved": "12%"}, "Young's modulus": {"bar": "missed, with an error in a change of 21% (23% among films), against a bar of 11% and 64% for predicting no change", "least_change_taken_as_resolved": "26%"}, "refractive index": {"bar": "missed, with an error in a change of 4.1% among films, against a bar of 3.5% and 19% for predicting no change", "least_change_taken_as_resolved": "7%"}, "dielectric constant κ": {"bar": "missed, with an error in a change of 37% (45% among films), against a bar of 15% and 90% for predicting no change", "least_change_taken_as_resolved": "57%"}, "Tauc gap": {"bar": "missed, with an error in a change of 23%, against a bar of 9% and 39% for predicting no change", "least_change_taken_as_resolved": "26%"}, "mean bond length": {"bar": "missed, with an error in a change of 2.7% among films, against a bar of 2% and 22% for predicting no change", "least_change_taken_as_resolved": "4%"}, "mean coordination number": {"bar": "missed, with an error in a change of 13% (15% among films), against a bar of 10% and 69% for predicting no change", "least_change_taken_as_resolved": "17%"}}}, "density_g_per_cm3": {"mean": 6.775, "standard_error": 0.081, "cells": 6}, "youngs_modulus_gpa": {"mean": 73.654, "standard_error": 2.927, "cells": 6}, "refractive_index": {"mean": 2.177, "standard_error": 0.023, "cells": 4}, "static_dielectric_constant": {"mean": 21.672, "standard_error": 1.553, "cells": 4}, "tauc_gap_ev": {"mean": 3.472, "standard_error": 0.101, "cells": 4}, "mean_coordination": {"mean": 5.096, "standard_error": 0.06, "cells": 6}, "mean_bond_length_angstrom": {"mean": 2.119, "standard_error": 0.007, "cells": 6}, "formation_energy_ev_per_atom": {"mean": -2.317, "standard_error": 0.007, "cells": 6}, "reuss_lower_bound_on_youngs_modulus_gpa": 67.112, "neighbours": {"Al": {"O": {"number": 4.37, "median_distance_angstrom": 1.787}}, "Bi": {"O": {"number": 5.244, "median_distance_angstrom": 2.293}}, "O": {"Al": {"number": 0.886, "median_distance_angstrom": 1.787}, "Bi": {"number": 1.733, "median_distance_angstrom": 2.293}, "Zr": {"number": 0.608, "median_distance_angstrom": 2.11}}, "Zr": {"O": {"number": 6.083, "median_distance_angstrom": 2.11}}}, "spectrum": {"note": "Near and below the gap it includes the defect states that so fast a quench leaves.", "photon_energy_ev": [2.5, 3.0, 3.5, 4.0, 4.5, 5.0, 5.5, 6.0, 6.5], "epsilon_2": [0.0, 0.0, 0.019, 0.445, 1.331, 2.507, 3.976, 5.071, 5.825]}, "notes_on_the_results": {"remarks": ["HSE06's highest filled and lowest empty levels at Γ, which may be a defect's, lie 3.71, 3.36, 3.57, 3.81 eV apart in the cells. It puts the six levels on each side of the gap 0.76 eV further apart, on average, than r²SCAN does.", "Tauc's line is fitted to the cells' mean r²SCAN spectrum of independent electrons, raised by that much, where α is 30,000 to 200,000 cm⁻¹. α first reaches 10,000 cm⁻¹ at 3.75 eV and 100,000 cm⁻¹ at 4.45 eV.", "The cells' own indices are 2.193, 2.223, 2.175, 2.114, and those cells' mean density is 6.732 g/cm³."]}, "run_times": ["r²SCAN response to a field in our DFT code, 8 runs (98 atoms): 28 to 33 s each on one H100.", "r²SCAN+rVV10 relaxation in our DFT code, 4 runs (98 atoms): 52 to 171 s each on 8 vCPUs (AMD EPYC, Intel Xeon).", "r²SCAN+rVV10 force constants in our DFT code, along moves proposed by the learned potential PET-MAD-S 1.6, 4 runs (98 atoms): 151 to 380 s each on 8 vCPUs (AMD EPYC, Intel Xeon)."]}